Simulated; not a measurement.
{"formula": "TlBa2PrCu2O7", "space_group": "P4/mmm", "property": "surface energy and band edges", "of": {"face": "(0 0 1)", "terminations": ["Cu, with 2 O at 0.17 Å beneath it as cut", "Ba, with O at 0.51 Å beneath it as cut"]}, "method": {"name": "r²SCAN on a slab", "program": "our DFT code"}, "notes": ["The cut breaks 26.4 Ba–O (2.94 Å) bonds per nm², besides 6.6 Cu–O (2.54 Å) contacts, for the two new faces together.", "The slab's two sides differ, so its energy and stress are their means, and any pair of numbers is in the order of the terminations.", "The slab is bare and stoichiometric. A learned potential (PET-OMat) chose its cut.", "The values leave out spin–orbit coupling.", "The remaining notes are on the crystal's structure and ground state.", "Pr is calculated as trivalent, with its 4f electrons held in the core, so their moment and levels are left out. Its PAW file is pslibrary's, regenerated with an added f projector that was set by agreement with VASP.", "Pr's filled 4f level can really lie above the anions' bands, and narrow the gap greatly.", "The ground state's values with spin–orbit coupling are our DFT code's without it, plus the changes that VASP finds in r²SCAN, since our DFT code can't add it with our PAW files that hold 4f electrons in the core.", "r²SCAN can choose the wrong magnetic order, or give one to a crystal that really has none."], "caution": "Some of these results are doubtful; see the notes after them.", "structure": {"cell": {"a": 3.892, "c": 12.68}, "sites": [["Tl", "1a", 0, 0, 0], ["Ba", "2h", 0.5, 0.5, 0.2034], ["Pr", "1d", 0.5, 0.5, 0.5], ["Cu", "2g", 0, 0, 0.3638], ["O", "1c", 0.5, 0.5, 0], ["O", "2g", 0, 0, 0.1636], ["O", "4i", 0, 0.5, 0.3771]], "relaxed_in": "r²SCAN", "starting_structure": "a calculated one from the Open Quantum Materials Database", "slab": {"atoms": 52, "thickness_A": 25.4, "surface_cell": {"a": 5.5, "b": 5.5, "gamma": 90.0}}}, "values": {"mean_surface_energy_J_per_m2": null, "ionisation_energy_eV": null, "electron_affinity_eV": null}, "ground_state": {"method": "r²SCAN", "program": "our DFT code", "energy_above_hull_meV_per_atom": 0, "magnetic_order_without_4f_moments": "antiferromagnetic"}, "notes_on_the_results": {"notes": ["As cut, the slab seems to have an electric field inside, from a polar cut or from charge that passes between its sides, and it wasn't relaxed. Another termination of this face needn't have one. Such a field tilts a slab's levels, and makes its energy depend on its thickness. So its figures are unreliable, and none is given as a value.", "The remaining notes are on the crystal's structure and ground state.", "Without a U, the gap in r²SCAN of a compound with moments on an open d shell can be several times too narrow."], "on_the_method": {"known_error": "None applies, since it gives no value."}}, "run_times": {"this_property": ["The learned potential PET-OMat, first guess at the structure, which DFT may not use (26 atoms): 8 s on 4 vCPUs (Intel Xeon).", "The learned potential PET-OMat, screening and relaxations of candidate slabs, 7 runs: from 11 s (at most 96 atoms) to 6.1 min (at most 200 atoms, 9 faces) on 16 vCPUs, summing to 15 min.", "Our DFT code, r²SCAN relaxation in a fixed cell, 9 runs (spin-polarised, cell with vacuum): from 1.8 min (78 atoms, 6 k-points, 7 steps) to 24 min (156 atoms, 15 k-points, 9 steps) on 16 vCPUs, summing to 81 min.", "Our DFT code, r²SCAN relaxation in a fixed cell (130 atoms, 15 k-points, spin-polarised, cell with vacuum, 6 steps): 11 min on 32 vCPUs (Intel Xeon).", "Our DFT code, r²SCAN single point, 23 runs (spin-polarised): from 31 s (26 atoms, 108 k-points) to 27 min (156 atoms, 28 k-points, cell with vacuum) on 16 vCPUs, summing to 2.4 h.", "Our DFT code, r²SCAN single point, 4 runs (130 atoms, spin-polarised, cell with vacuum): from 6.3 min to 16 min (both of those: 28 k-points) on 32 vCPUs (AMD EPYC), summing to 43 min.", "Our DFT code, r²SCAN single point with band energies, 3 runs (spin-polarised): from 31 s (26 atoms, 64 k-points, bands at 1 k-point) to 10 min (130 atoms, 12 k-points, bands at 14 k-points, cell with vacuum) on 16 vCPUs, summing to 16 min.", "Our DFT code, r²SCAN single point with band energies (26 atoms, 16 k-points, bands at 1 k-point, spin-polarised): 33 s on 4 vCPUs (Intel Xeon).", "Our DFT code, HSE06 single point with band energies (26 atoms, 16 k-points, bands at 1 k-point, spin-polarised): 6.5 min on 16 vCPUs (Intel Xeon).", "Our DFT code, HSE06 single point, with its SCF unconverged (78 atoms, 6 k-points, spin-polarised, cell with vacuum): 27 min on 32 vCPUs (Intel Xeon).", "Our DFT code, HSE06 single point, unfinished (78 atoms, 6 k-points, spin-polarised, cell with vacuum): 20 h on 32 vCPUs (Intel Xeon).", "Together these used 753 vCPU-hours.", "These runs were for 7 cuts of its faces together."]}}